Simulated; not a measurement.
{"formula": "SrAu4In2Al", "space_group": "R-3m", "property": "optical response and colour of a metal", "method": {"name": "r²SCAN", "program": "dft", "known_error": "In our tests on 21 metals, its reflectance near 633 nm missed the measured one by 4 percentage points in the median, but by 19 to 28 in copper, TiN and AuAl₂, and in an earlier test by 38 in VN."}, "notes": ["The spectrum is that of independent particles, without local fields or spin–orbit coupling. The free electrons' damping isn't calculated, but taken as 0.1 eV. The transitions between bands are smeared by 0.1 eV, and their lifetimes, which would smooth peaks and dips, are left out.", "A reflectance is a flat surface's at normal incidence, and the colour is that of its mirror reflection in daylight. They and ε are means over polarisations. The film is free-standing and has that mean ε, and the sunlight is AM1.5G. The sphere is far smaller than the wavelength, and a value for a range is a mean over photon energy.", "r²SCAN puts the filled d bands of Au too high, so any transitions from them begin too low, in a true metal by some tenths of an eV.", "The lowest plasmon is taken as the first energy at which ε₁ rises through zero with an ε₂ under 2, or under 5 if that zero is sharp. The strongest peak of energy loss can lie far higher. Over 8 eV ε₁ often grazes zero, so the plasmon can be many eV wide, and another zero could have counted. Its energy hasn't been tested against measurement."], "values": {"unscreened_plasma_energy_of_free_electrons_eV": 5.59, "least_unscreened_plasma_energy_over_polarisations_eV": 2.67, "polarisation_of_plasmon_and_onset": "across c", "lowest_plasmon_eV": 10.94, "interband_onset_eV": null, "reflectance_percent": {"450 nm": 73, "550 nm": 68, "633 nm": 69, "650 nm": 69}, "permittivity_at_633_nm": {"ε1": -11, "ε2": 23}, "interband_ε2": {"0.5 eV": 52, "0.75 eV": 60, "1 eV": 46, "1.25 eV": 26, "1.5 eV": 26, "2 eV": 22, "3 eV": 8.1, "5 eV": 3.3}, "plasmonic_quality_−ε1/ε2_at_633_nm": 0.48, "colour_CIELAB": {"L*": 86, "a*": 0, "b*": -3, "C*": 3}, "sunlight_absorbed_by_an_opaque_piece_percent": 29, "daylight_through_a_10_nm_film_percent": 18, "width_of_hyperbolic_range_eV": 0.01, "absorption_of_a_small_sphere_in_water_um2_per_um3": {"400 to 700 nm": 12, "700 to 1350 nm": 3.4}, "mean_interband_ε2_from_800_to_2500_nm": 44}, "structure": {"cell": {"a": 4.628, "c": 28.523}, "sites": [["Sr", "3a", 0, 0, 0], ["Au", "6c", 0, 0, 0.1452], ["Au", "6c", 0, 0, 0.4044], ["In", "6c", 0, 0, 0.2475], ["Al", "3b", 0, 0, 0.5]], "relaxed_in": "r²SCAN", "starting_structure": "a calculated one from the Alexandria database"}, "ground_state": {"method": "r²SCAN", "program": "dft", "energy_above_hull_meV_per_atom": 97, "magnetic_order": "none"}, "notes_on_the_results": {"notes": ["The free electrons' plasma energy is 5.59 eV (6.6 across c and 2.7 along c). The plasmon is given for light polarised across c, where the crystal conducts best. With the transitions between bands, the lowest plasmon lies at 10.94 eV, where that polarisation's ε₁ rises through zero and ε₂, with the free electrons' part, is 1.3.", "Up to 8 eV, the mean ε₂ of the transitions between bands has a local peak of 69 at 0.6 eV. For light polarised across c, the ε₂ of the transitions between bands is already over 1 at 0.3 eV, the lowest energy that is looked at, so no onset is given. A clear window, in which it stays under 1 just above the plasmon, is looked for only where the plasmon lies under 5 eV.", "At 633 nm, by axis, ε is −18 + 20i across c and 3.6 + 30i along c. Depending on the polarisation, it reflects 74% across c and 58% along c, a contrast of 16 points.", "Between 0.5 and 5 eV, a small sphere of it in water absorbs with its most prominent peak at 4.36 eV, where its cross-section for each volume is 141 μm² per μm³ and ε is −2.9 + 2.7i for the polarisation that absorbs most. The sphere's plasmon needs ε₁ near −3.5 and a small ε₂.", "From 0.37 eV to 2.13 eV, ε₁ is negative for one polarisation and positive for another, and that is the widest of several such stretches. But to count as hyperbolic it has to be larger in size than ε₂ in both, and no such range is 0.05 eV wide. Within that stretch it comes nearest at 0.49 eV, where ε is −108 + 103i across c and 25 + 23i along c."]}, "run_times": {"this_property": ["r²SCAN single point with independent-particle optics (8 atoms, 432 k-points, 115 bands, k·p interpolation between the k-points): 1.8 min on 4 vCPUs (Intel Xeon)."]}}